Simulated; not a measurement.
{"formula": "Ag2AlAsSe4", "space_group": "I-4", "property": "piezoelectric response", "method": {"name": "r²SCAN+rVV10, from the Berry phases and stresses of strained cells, the Born charges and the vibrations at Γ, at 0 K, with the response to a field in r²SCAN", "program": "dft", "known_error": "In our tests of r²SCAN on three crystals like wurtzite, d₃₃ was 2 to 20% from the measured one, and a soft crystal's coefficients, or those whose electrons' and atoms' parts largely cancel, can be much further off."}, "notes": ["The remaining notes are on the crystal's structure and ground state.", "r²SCAN+rVV10 puts Cu's and Ag's filled d levels too high, so such a compound's gap is typically 0.6 to 1.1 eV too narrow, and can close."], "caution": "Some of these results are doubtful; see the notes after them.", "structure": {"cell": {"a": 6.054, "c": 11.308}, "sites": [["Ag", "2a", 0, 0, 0], ["Ag", "2c", 0, 0.5, 0.25], ["Al", "2b", 0, 0, 0.5], ["As", "2d", 0, 0.5, 0.75], ["Se", "8g", 0.2304, 0.2342, 0.618]], "relaxed_in": "r²SCAN+rVV10", "starting_structure": "a calculated one from the Alexandria database"}, "values": {"largest_longitudinal_e_C_per_m2": null, "largest_longitudinal_d_pC_per_N": null, "largest_shear_d_pC_per_N": null, "size_of_hydrostatic_d_pC_per_N": null, "largest_longitudinal_g_mV_m_per_N": null, "largest_thickness_coupling_k2_percent": null, "largest_shear_thickness_coupling_k2_percent": null, "largest_clamped_film_e31f_C_per_m2": null, "largest_harvesting_figure_GPa": null, "e_C_per_m2": null, "d_pC_per_N": null}, "ground_state": {"method": "r²SCAN+rVV10", "program": "dft", "energy_above_hull_meV_per_atom": 127, "magnetic_order": "none"}, "notes_on_the_results": {"notes": ["No reliable coefficients were found. The lowest vibration at Γ has a frequency of 14i cm⁻¹, which is within its error of zero, so the calculation can't tell whether the crystal would distort. That vibration's kinetic energy is 57% Ag and 39% Se."]}, "run_times": {"this_property": ["r²SCAN+rVV10 finite-difference Γ-point phonons with their ground state, 2 runs (8 atoms): 3.5 min (5×5×5 k-mesh) and 6.6 min (432 k-points) on 16 vCPUs (Intel Xeon).", "r²SCAN DFPT permittivity and Born charges with their ground state (8 atoms, 5×5×5 k-mesh, further k-points of its own for the field's response): 25 s on 16 vCPUs (AMD EPYC).", "Together these used 2.8 vCPU-hours."]}}